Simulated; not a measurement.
{"fragment": "Mo(PF3)3", "formula": "MoP3F9", "face": "Mo₅Si₃(110)", "about": "Part of a network of reactions for the thermal atomic layer deposition of Mo5Si3 on itself. The slab was cut from the crystal at rev-vdW-DF2's lattice (a = 9.661, c = 4.905 Å), and is 6.8 Å thick, with its lowest 39% of atoms held and Si outermost. In rev-vdW-DF2 it had the lowest surface energy of 18 endings of 3 low-index faces that aren't polar, each in its smallest cell, at chemical potentials midway between those of the film's equilibria with its two neighbouring solids. In rev-vdW-DF2's tests of this slab with Cl, CO and an adatom, a finer k-mesh than the energies' moved an energy of adsorption by up to 0.01 eV (0.7%), a wider cell (where the site was the same) by 0.010 eV (0.5%), and more held layers by 0.11 eV (5.8%), where the percentages are of those energies' mean size.", "method": "Plane-wave PAW DFT. rev-vdW-DF2 made the structures and vibrations, from starts that learned potentials proposed, and r²SCAN+rVV10, optB88-vdW and RPBE are single points on those structures. optB88-vdW is close kin to rev-vdW-DF2, so their agreement shows little, and RPBE has no dispersion, so it binds large fragments too weakly. A star marks what is adsorbed. Each fragment is alone in its cell on a clean face, where a film that grows is crowded and rough. Energies are electronic, with no zero-point energy unless they say so. The slab is Mo50Si40, with its lowest 35 atoms held, in a cell of 1.68 nm² by 25 Å, with a dipole correction. Its k-mesh is 2×2 shifted for structures and 3×3 shifted for energies, which are extrapolated from a Gaussian smearing of 0.2 eV. Each energy had a search for lower electronic states. rev-vdW-DF2's also tested for a magnet, and the other methods have spin only where it found one. Free molecules and solids were relaxed in rev-vdW-DF2 too, in cells and meshes of their own, and each method has one cutoff for them and the slab. Atoms count as bonded within 1.22 times the sum of their covalent radii plus 0.1 Å, and hollows of different stacking aren't told apart. Wavenumbers are with the slab held still, so by the reduced mass the stretch of a bond to one of its atoms is too low, by up to about half where that atom is much the lighter.", "search": "The learned potential PET-MAD relaxed 112 starts, which were made by docking it at random sites. It then tried 96 changes to the lowest. Another learned potential relaxed 144 more starts. DFT relaxed 4 of the proposed structures.", "known_errors": ["Against 9 binding energies of H, O and small molecules on Ru, Rh and Ir, derived from measurements, the mean absolute error was 0.33 eV (29% of the mean size) in rev-vdW-DF2, 0.49 (43%) in r²SCAN+rVV10, 0.33 (29%) in optB88-vdW and 0.29 (25%) in RPBE. In rev-vdW-DF2, all of them were too strong. RPBE's error is mostly that of NH₃ and two alkanes, which it binds too weakly or not at all. In rev-vdW-DF2, 7 differences between them of over 0.2 eV (0.61 on average) were 25% off, and 100% had the right sign. So rev-vdW-DF2 missed our pass mark (0.2 eV and 25%, with differences under 50% off and 85% right in sign). Trends between faces are barely tested. No measured case had a halogen, a precursor or a large ligand, or was on Mo or a compound.", "In all 26 whole reactions that were checked against tabulated enthalpies (of metal halides, carbonyls and RuO₄), all four methods put the way from the gaseous precursor to the film too far uphill, by a mean 1.6 to 1.9 eV a molecule (47% to 57% of the mean size). Their spread doesn't show this error, and how it's shared among the steps is unknown.", "A random 75 early fragments were searched again, about three times as hard and from another seed. In rev-vdW-DF2 that found a state over 0.1 eV lower (3% of a mean formation energy) in 6 of them, by at most 0.8 eV. The larger ones among them had had about 50 to 65 starts on PET-MAD, where later ones have 112."], "first_starts_that_became_something_else_on_PET-MAD": {"Mo(PF2)(PF3)2* + F*": 17, "Mo(PF2)2(PF3)* + 2 F*": 15, "Mo(PF2)2F(PF3)* + F*": 9, "Mo(PF2)F(PF3)2*": 7, "others": 24}, "formation_energy_eV": {"reaction": "Mo(solid) + 9 HF(g) + 3 PH3(g) → Mo(PF3)3* + 9 H2(g)", "rev-vdW-DF2": -7.15, "r²SCAN+rVV10": -8.0, "optB88-vdW": -7.62, "RPBE": -4.26, "range": "3.74 eV, 55% of their mean size (0.85 eV without RPBE)", "signs": "agree"}, "in_rev-vdW-DF2": {"bonded": "Mo to 3 Mo and 3 Si", "bonds_to_the_slab_Å": {"Mo1–Si(s)": [2.54, 2.54, 2.56], "Mo1–Mo(s)": [3.15, 3.22, 3.25]}, "own_bonds_Å": {"Mo1–P3": 2.33, "F2–P3": 1.59, "P3–F4": 1.6, "P3–F5": 1.59, "Mo1–P7": 2.34, "F6–P7": 1.58, "P7–F8": 1.59, "P7–F9": 1.59, "Mo1–P11": 2.33, "F10–P11": 1.59, "P11–F12": 1.62, "P11–F13": 1.58}, "bader_charge_e": -0.32, "bader_charges_e": {"Mo1": 0.42, "F2": -0.79, "P3": 2.16, "F4": -0.83, "F5": -0.81, "F6": -0.79, "P7": 2.2, "F8": -0.81, "F9": -0.8, "F10": -0.81, "P11": 2.13, "F12": -0.83, "F13": -0.79}, "work_function_eV": {"clean": 4.94, "with_it": 5.37}, "d_band_centre_of_the_bonded_atoms_when_clean_eV": -0.35, "largest_move_of_a_slab_atom_Å": 0.12, "wavenumbers_cm-1": "30 34 36 43 47 59 72 81 83 100 117 133 188 193 197 203 211 216 285 286 301 332 344 357 366 371 375 481 484 492 694 758 777 781 786 794 800 810 846", "structure_Å": "Mo1 0.00 0.00 1.05; F2 -0.63 -1.80 3.84; P3 -0.90 -1.77 2.28; F4 -0.50 -3.30 2.02; F5 -2.46 -2.00 2.38; F6 0.00 1.28 4.20; P7 -0.81 1.29 2.84; F8 -1.03 2.86 2.78; F9 -2.23 0.94 3.46; F10 2.84 1.14 2.58; P11 2.01 -0.16 2.22; F12 3.26 -1.04 1.70; F13 2.03 -0.78 3.68; Mo(s) -0.41 0.74 -1.98; Si(s) 0.79 -1.40 -0.94; Mo(s) -2.05 -1.37 -1.01; Mo(s) 2.26 1.05 -1.03; Si(s) 0.16 2.32 0.02; Si(s) -2.04 1.11 0.04"}, "run_times": ["a search for a fragment's poses with the learned potential PET-MAD (103 atoms): 2,199 s on 16 vCPUs (Intel Xeon).", "relaxations with a learned potential, and not DFT (103 atoms): 40 s on one shared H100.", "rev-vdW-DF2 relaxation of a slab, 5 runs (90 to 103 atoms): 49 to 597 s each on 16 vCPUs (AMD EPYC).", "rev-vdW-DF2 single point on a slab, with a search for lower electronic states, 3 runs (90 to 103 atoms): 79 to 846 s each on 16 vCPUs (AMD EPYC, Intel Xeon).", "r²SCAN+rVV10 single point on a slab, with a search for lower electronic states, 2 runs (90 to 103 atoms): 182 to 226 s each on 16 vCPUs (AMD EPYC).", "optB88-vdW single point on a slab, with a search for lower electronic states, 2 runs (90 to 103 atoms): 185 to 248 s each on 16 vCPUs (Intel Xeon).", "RPBE single point on a slab, with a search for lower electronic states, 2 runs (90 to 103 atoms): 86 to 118 s each on 16 vCPUs (AMD EPYC, Intel Xeon).", "rev-vdW-DF2 force constants of an adsorbate by finite differences in the DFT code, 3 runs (103 atoms): 554 to 1,682 s each on 16 vCPUs (AMD EPYC, Intel Xeon)."]}